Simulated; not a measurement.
{"material": "amorphous Hf₄₂Ti₃₁Al₁₅Zr₁₂ oxide", "nominal_atomic_percent": {"Al": 5.13, "Hf": 14.36, "O": 65.81, "Ti": 10.6, "Zr": 4.1}, "how_its_cells_were_made": "The learned potential PET-MAD-S 1.6 cooled 6 melts of about 100 atoms (starting temperature 3900 to 4400 K) at 85 to 97 K/ps, with its pressure corrected to DFT's, to 45% of their starting temperature, and then to 300 K in a few ps. VASP, in r²SCAN+rVV10 without spin, then relaxed each glass's atoms and volume at 0 K. Springs kept the hot anions from pairing. So fast a quench leaves more disorder than a real glass has, and the composition may really crystallise or unmix.", "cell": "Number 5 of 6. One cell's values scatter about the glass's.", "atoms_in_the_cell": {"Al": 6, "Hf": 14, "O": 65, "Ti": 10, "Zr": 4}, "structure": {"method": "A learned potential's quench, last relaxed in r²SCAN+rVV10 by our DFT code.", "cubic_cell_side_angstrom": 10.546, "positions_angstrom": {"Al": [[1.56, 9.07, 7.09], [8.34, 1.21, 1.21], [3.24, 7.49, 8.15], [4.19, 10.01, 3.35], [10.3, 0.44, 9.96], [3.53, 7.34, 5.11]], "Hf": [[0.36, 7.48, 10.12], [0.56, 6.26, 4.37], [3.27, 9.72, 0.36], [1.54, 1.55, 1.67], [6.23, 5.82, 7.28], [5.85, 5.12, 2.32], [9.8, 4.12, 6.85], [8.37, 8.11, 2.32], [4.24, 4.69, 9.95], [2.31, 1.67, 8.87], [2.96, 6.94, 1.9], [8.14, 9.01, 9.1], [5.98, 0.63, 9.8], [0.78, 9.49, 4.19]], "O": [[1.81, 8.19, 0.71], [5.13, 6.55, 5.72], [7.5, 8.11, 0.39], [8.22, 3.54, 10.04], [3.74, 8.77, 2.13], [6.25, 9.48, 8.78], [2.71, 10.42, 7.78], [9.31, 7.29, 8.53], [4.92, 6.49, 0.79], [2.1, 7.76, 3.88], [5.39, 9.6, 0.58], [2.8, 10.45, 4.42], [7.32, 1.48, 5.35], [4.7, 1.28, 6.03], [6.72, 7.04, 8.91], [8.81, 2.46, 7.61], [3.55, 0.69, 1.85], [8.89, 9.53, 7.23], [0.82, 0.0, 2.6], [8.19, 4.99, 7.84], [6.83, 6.85, 3.19], [1.52, 7.88, 8.45], [6.14, 1.96, 8.41], [7.42, 5.27, 1.22], [10.32, 5.37, 9.99], [3.94, 5.88, 8.04], [5.81, 3.33, 3.45], [9.59, 7.06, 1.06], [0.27, 1.04, 8.38], [1.47, 5.62, 2.54], [3.86, 3.66, 5.24], [4.74, 8.6, 4.42], [2.51, 5.65, 0.18], [6.47, 1.61, 1.06], [7.5, 7.22, 6.25], [3.95, 8.27, 9.53], [4.87, 3.76, 1.05], [0.44, 3.16, 2.29], [1.59, 0.33, 10.45], [2.24, 2.22, 6.8], [3.01, 2.89, 2.71], [3.48, 3.41, 8.65], [0.4, 8.11, 5.98], [9.82, 5.93, 5.96], [3.97, 0.87, 9.79], [8.26, 10.15, 2.1], [0.96, 10.47, 6.07], [1.12, 4.13, 4.65], [9.87, 2.64, 5.43], [7.4, 9.13, 4.21], [9.49, 0.03, 4.65], [6.3, 3.91, 6.44], [1.81, 2.9, 0.02], [2.43, 5.92, 5.49], [4.03, 5.73, 3.23], [10.04, 9.26, 9.96], [5.54, 0.7, 3.41], [6.05, 4.68, 9.09], [10.0, 7.92, 3.57], [8.48, 2.04, 2.89], [8.16, 0.39, 9.96], [0.95, 4.35, 7.71], [10.04, 1.48, 0.75], [9.41, 4.98, 3.6], [3.12, 8.27, 6.57]], "Ti": [[3.0, 0.7, 6.12], [5.79, 2.57, 5.32], [5.01, 2.03, 2.19], [9.3, 7.59, 6.72], [6.36, 7.75, 4.73], [7.36, 3.24, 8.51], [2.81, 4.26, 3.88], [5.69, 7.99, 10.3], [7.86, 0.43, 3.9], [9.78, 3.29, 3.66]], "Zr": [[2.75, 4.3, 6.88], [9.63, 0.85, 6.6], [0.92, 4.5, 0.79], [8.21, 5.63, 10.04]]}}, "density": {"method": "The volume that VASP's r²SCAN+rVV10 gave after the learned potential's quench.", "known_error": "It was 4% from the measured density (root mean square) in 45 oxide glasses and dense films.", "g_per_cm3": 6.43}, "thermal_conductivity": {"method": "Calculated by the harmonic theory of Allen and Feldman, in r²SCAN+rVV10 without spin, by our plane-wave PAW DFT code. That relaxed the cell's atoms again at its volume, to 0.003 eV/Å, and found its force constants by perturbation theory, at 500 eV and Γ. They were interpolated to 4×4×4 wavevectors, with the long-ranged forces of the Born charges. A mode's diffusivity sums its couplings to the others by the heat flux, and we gave that sum's delta function a Gaussian's standard deviation of 1.2 meV, which is four spacings of the lower half of the modes. The modes have Bose–Einstein statistics, and the structure is frozen at every temperature. Anharmonicity, the long free paths of sound waves, any electrons' heat and a film's interfaces are left out.", "known_error": "It usually reads low, and it failed its check on films. For about 55 bulk oxide glasses at room temperature, it gave a median 0.8 of the measured value, and 0.65 to 1.1 for eight in ten. About a quarter of those were measured as diffusivities, which we multiplied by our own heat capacities. For 19 oxide and nitride films the median was 0.8 too, but that range was 0.5 to 1.6, and it predicted the changes between one laboratory's films no better than assuming none. In–Zn and In–Ga–Zn oxides read 0.45 to 0.75, and no oxide of Hf or Zr could be checked. Other temperatures are nearly unchecked, and the cold values can be much lower still, as Si₃N₄'s was at 100 K.", "at_300_k_w_per_m_k": 0.934, "along_x_y_and_z_at_300_k_w_per_m_k": [0.946, 0.972, 0.883], "by_temperature_w_per_m_k": {"100 K": 0.404, "150 K": 0.593, "200 K": 0.742, "250 K": 0.852, "300 K": 0.934, "400 K": 1.04, "500 K": 1.1, "600 K": 1.14}}, "dielectric_response": {"method": "Perturbation theory in r²SCAN+rVV10 by our DFT code, on a shifted 2×2×2 mesh, with the ions' part from the harmonic modes at Γ. One soft mode can dominate that part in a cell.", "known_error": "These weren't themselves checked against measurements. In 356 oxide cells both constants were a median 2% above those of a method in VASP, whose static constant erred by about 25% against measured oxides. That one was 1.6 to 1.8 times too high for five of nine films with much La or Zr, and only 0.4 to 0.6 of the four highest measured constants, those of Nb₂O₅, SrTa₂O₆, LaLuO₃ and a bismuth borate.", "electronic_dielectric_constant": 4.48, "static_dielectric_constant": 22.4, "mean_born_charges_e": {"Al": 3.17, "Hf": 5.08, "O": -2.45, "Ti": 4.81, "Zr": 5.22}}, "run_times": ["r²SCAN+rVV10 relaxation, perturbation theory with a field and Allen–Feldman sums in our DFT code (99 atoms): 526 s on 16 vCPUs (AMD EPYC)."]}